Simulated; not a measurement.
{"molecule": "Ti(NCO)4", "what": "How tetrakis(isocyanato)titanium ionises, takes up an electron and breaks into ions, in the gas", "formula": "C4N4O4Ti", "ligands": {"NCO": "isocyanato"}, "about": "Each species is calculated as one molecule in vacuum, in its lowest form found. Molecules are chosen to fill series, and some have never been made.", "series": ["The ions of M(NCO)4, in the gas", "The ions of TiX4, in the gas", "The ions of TiCl₄₋ₙ(NCO)ₙ, in the gas", "The ions of Ti(NCO)₄₋ₙ(NMe2)ₙ, in the gas", "The ions of Ti(NCO)₄₋ₙ(OMe)ₙ, in the gas", "Ions by the loss of NCO from M(NCO)4, in the gas", "Ions by the loss of X from TiX4, in the gas"], "method": {"program": "PySCF 2.15.1, with density fitting. Our own code converges most of its orbitals, by direct minimisation, moves the atoms, and does some of its sums in a faster order.", "structures": "Relaxed in ωB97X-D3(BJ) and def2-TZVP (def2-SVP on C and H past 12 atoms), with core potentials beyond Kr, and with diffuse s and p functions for an anion. Differences of its forces gave the harmonic vibrations. Hirshfeld's charges and spins rest on spherical, spin-restricted Hartree–Fock atoms in their ground configurations, with fractional fillings.", "search": "A neutral's shapes, conformers and spins were searched with the learned potential OrbMol-v2, and then with DFT. Each ion was relaxed in its likely spins, first in def2-SVP, from the neutral's structure, from forms that the potential proposed and, with up to 8 atoms, from stretched and bent ones. It's the lowest form that any start reached, even if its bonds changed. Other isomers weren't searched for, and may lie lower.", "energies": "Differences of single points on those structures, with all electrons and scalar relativity (X2C), in x2c-TZVPPall with diffuse s, p and d functions (on H, x2c-TZVPall with a diffuse s). Each electronic state is the lowest found in ωB97X-D3(BJ), and the other methods start from it. Open shells are unrestricted, and so is a singlet where that was found to lower it. The main method is ωB97M-V, whose VV10 term is added after convergence, and B2GP-PLYP is a double hybrid. Each species has the spin that is lowest in ωB97M-V, unless all three other functionals put another lower. PBE0, and r²SCAN more so, tend to spread a hole or an extra electron too widely, which makes such ions too stable. An anion counts only if it holds its electron, in ωB97M-V and at its own structure, since the energy of one that doesn't depends on the basis.", "shared_terms": "Every method's value includes the same spin–orbit shift, from two-component X2C with Boettger's screening, in a split-valence basis, with 30% exact and 70% non-collinear Slater exchange, whose spin part is scaled where a transition metal's spin would otherwise change. In tests that scaling itself lowered a state by up to 0.14 eV (2% of an ionisation energy), and which states had it isn't recorded. The shift can also miss much of a degenerate level's lowering, which matters most in small radicals of heavy metals. Adiabatic values and thresholds are for 0 K, with the same unscaled zero-point energies. Vertical ones have none. An affinity is positive where the anion lies below the neutral.", "neutrals_whose_search_was_refined_in_PBE0-D3(BJ)_in_dft": ["Ti(NCO)4", "Ti(NCO)3", "NCO"]}, "checks_against_measurements": ["On 24 measured vertical ionisation energies of transition metals' compounds (d⁰ and d¹⁰ halides and oxides, metallocenes and two carbonyls), ωB97M-V is off by a mean of 0.22 eV (2.3%), which passes the limit of 5% that was set beforehand, as do its trends. It had no case like this one, so this counts as unchecked.", "On 23 measured adiabatic ionisation energies of transition metals' compounds (small oxides, carbonyls, Cp compounds and three monofluorides), ωB97M-V is off by a mean of 0.22 eV (2.9%), which passes the limit of 5% that was set beforehand, as do its trends. It had no case like this one, so this counts as unchecked.", "On 36 measured adiabatic electron affinities of transition metals' compounds (mostly oxides and carbonyls, with only two halides), ωB97M-V is off by a mean of 0.20 eV (9.8%), which passes the limit of 12% that was set beforehand, as do its trends. It had no case like this one, so this counts as unchecked.", "On 14 measured vertical detachment energies (two thirds of them of metal halides' closed-shell anions), ωB97M-V is off by a mean of 0.13 eV (2.7%), but that is too few to judge. It gave no value for 1 more. Its mean signed error is -2.0%, and its largest is 0.22 eV. Its differences between related molecules are 17% off, and 5 of the 5 that are clearly not zero have the right sign. The other methods' mean errors are PBE0-D3(BJ) 11.1% on 14, r²SCAN-D4 15.0% on 14, B2GP-PLYP-D3(BJ) 5.4% on 14, CCSD(T) 1.2% on 14.", "On 16 measured thresholds of dissociative ionisation (of halomethanes, three hydrides and three carbonyls), ωB97M-V is off by a mean of 0.25 eV (2.1%), which passes the limit of 3% that was set beforehand, as do its trends. It had no case like this one, so this counts as unchecked.", "Vertical affinities and the other thresholds have no check of their own."], "check_of_the_search": "120 of these molecules, of up to 25 atoms, were drawn at random and calculated again from other starts, with twice the search. Of 63 main-group ones, 59 kept their ionisation energies and adiabatic affinity within 0.05 eV (about 0.5% of an ionisation energy), and in 1 a value changed by over 0.2 eV or only one search found the ion. Of 57 with a transition metal, 54 kept their ionisation energies and adiabatic affinity within 0.05 eV (about 0.5% of an ionisation energy), and in none a value changed by over 0.2 eV or only one search found the ion.", "check_in_a_second_code": "Psi4 1.11 repeated ωB97M-V's single points for 56 small molecules drawn at random, from its own first guess and with no search for the electronic state. Of 99 adiabatic ionisation energies and affinities, 88 agree within 0.02 eV (about 0.2% of an ionisation energy, or 1% of an affinity), and 9 differ by over 0.1 eV. In 8 of those Psi4's total energies are the higher, as they would be if it stopped in a higher state. The median difference is 0.3 meV. ", "doubts": ["For 53 smaller compounds of Ti(IV), ωB97M-V's adiabatic affinities were a median 0.24 eV (14%) above CCSD(T)'s, its covalent bond energies 0.31 eV (8%) below, and its thresholds of attachment 0.37 eV (15%) below. The double hybrid's medians were within about 0.1 eV.", "Some of these results are doubtful; see the notes after them."], "ionisation": {"vertical_ionisation_energy": {"eV": {"ωB97M-V": 11.02, "PBE0-D3(BJ)": 10.57, "r²SCAN-D4": 10.13, "B2GP-PLYP-D3(BJ)": 10.8}, "agreement": "They agree on its sign, and span 0.89 eV (8% of ωB97M-V's).", "of_which_eV": {"spin–orbit": 0.0}}, "adiabatic_ionisation_energy": {"eV": {"ωB97M-V": 10.59, "PBE0-D3(BJ)": 10.46, "r²SCAN-D4": 10.25, "B2GP-PLYP-D3(BJ)": 10.65}, "agreement": "They agree on its sign, and span 0.40 eV (4% of ωB97M-V's).", "of_which_eV": {"zero-point": -0.04, "spin–orbit": 0.0}}, "the_ion's_relaxation_from_the_neutral's_structure_in_ωB97M-V_eV": -0.39, "the_orbital_that_is_emptied_in_ωB97M-V": {"percent_on": {"N 2p": 63, "O 2p": 32}, "rms_radius_Å": 2.9, "without_that_electron_it_is_a": "doublet"}}, "attachment": {"vertical_electron_affinity": {"eV": {"ωB97M-V": 2.42, "PBE0-D3(BJ)": 2.28, "r²SCAN-D4": 1.92, "B2GP-PLYP-D3(BJ)": 2.14}, "agreement": "They agree on its sign, and span 0.50 eV (21% of ωB97M-V's).", "of_which_eV": {"spin–orbit": 0.0}}, "adiabatic_electron_affinity": {"eV": {"ωB97M-V": 3.15, "PBE0-D3(BJ)": 2.86, "r²SCAN-D4": 2.47, "B2GP-PLYP-D3(BJ)": 2.81}, "agreement": "They agree on its sign, and span 0.68 eV (22% of ωB97M-V's).", "of_which_eV": {"zero-point": 0.05, "spin–orbit": 0.0}}, "anion's_vertical_detachment_energy": {"eV": {"ωB97M-V": 3.88, "PBE0-D3(BJ)": 3.57, "r²SCAN-D4": 3.01, "B2GP-PLYP-D3(BJ)": 3.46}, "agreement": "They agree on its sign, and span 0.87 eV (22% of ωB97M-V's).", "of_which_eV": {"spin–orbit": 0.0}}, "the_ion's_relaxation_from_the_neutral's_structure_in_ωB97M-V_eV": -0.67, "the_extra_electron's_orbital_in_the_relaxed_anion_in_ωB97M-V": {"percent_on": {"Ti 3d": 74, "N 2p": 8, "C 2p": 8, "O 2p": 6, "beyond the free atoms' filled and partly filled shells": 5}, "rms_radius_Å": 1.6, "without_that_electron_it_is_a": "singlet"}}, "breaking": {"a_threshold_is": "The least energy that an electron has to bring, for two parts at rest in their lowest forms. An ion can appear later than that, since no barrier or rate of breaking is calculated, and attachment happens only at the molecule's resonances, which aren't calculated either. A negative threshold means that the step gives out energy. To break a bond into neutrals or an ion pair, an electron usually has to excite the molecule first, which can take several eV more than the energy given. Only the breaks that are listed were calculated, and another, such as one within a ligand or the loss of H2 or HX, may need less.", "breaks": [{"parts": [{"species": "Ti(NCO)3", "name": "tris(isocyanato)titanium", "spins": {"Ti(NCO)3": "doublet", "Ti(NCO)3⁺": "singlet", "Ti(NCO)3⁻": "triplet"}, "in_ωB97M-V_eV": {"adiabatic ionisation energy": 8.43, "adiabatic electron affinity": 2.21}}, {"species": "NCO", "name": "the neutral radical of the isocyanato ligand", "spins": {"NCO": "doublet", "NCO⁺": "triplet", "NCO⁻": "singlet"}, "in_ωB97M-V_eV": {"adiabatic ionisation energy": 11.67, "adiabatic electron affinity": 3.48}}], "thresholds": [{"bond dissociation energy at 0 K": "Ti(NCO)4 → Ti(NCO)3 + NCO", "eV": {"ωB97M-V": 3.89, "PBE0-D3(BJ)": 4.12, "r²SCAN-D4": 4.36, "B2GP-PLYP-D3(BJ)": 4.38}, "agreement": "They agree on its sign, and span 0.49 eV (13% of ωB97M-V's).", "of_which_eV": {"zero-point": -0.11, "spin–orbit": 0.0}}, {"dissociative ionisation": "e⁻ + Ti(NCO)4 → Ti(NCO)3⁺ + NCO + 2 e⁻", "eV": {"ωB97M-V": 12.33, "PBE0-D3(BJ)": 12.34, "r²SCAN-D4": 12.28, "B2GP-PLYP-D3(BJ)": 12.47}, "agreement": "They agree on its sign, and span 0.19 eV (2% of ωB97M-V's).", "of_which_eV": {"zero-point": -0.08, "spin–orbit": 0.0}, "dissociation_energy_of_Ti(NCO)4⁺_into_these_in_ωB97M-V_eV": 1.74}, {"dissociative ionisation": "e⁻ + Ti(NCO)4 → Ti(NCO)3 + NCO⁺ + 2 e⁻", "eV": {"ωB97M-V": 15.56, "PBE0-D3(BJ)": 15.84, "r²SCAN-D4": 16.09, "B2GP-PLYP-D3(BJ)": 16.09}, "agreement": "They agree on its sign, and span 0.53 eV (3% of ωB97M-V's).", "of_which_eV": {"zero-point": -0.14, "spin–orbit": 0.0}, "dissociation_energy_of_Ti(NCO)4⁺_into_these_in_ωB97M-V_eV": 4.97}, {"dissociative attachment": "e⁻ + Ti(NCO)4 → Ti(NCO)3⁻ + NCO", "eV": {"ωB97M-V": 1.69, "PBE0-D3(BJ)": 2.05, "r²SCAN-D4": 2.49, "B2GP-PLYP-D3(BJ)": 2.29}, "agreement": "They agree on its sign, and span 0.80 eV (47% of ωB97M-V's).", "of_which_eV": {"zero-point": -0.15, "spin–orbit": 0.0}, "dissociation_energy_of_Ti(NCO)4⁻_into_these_in_ωB97M-V_eV": 4.83}, {"dissociative attachment": "e⁻ + Ti(NCO)4 → Ti(NCO)3 + NCO⁻", "eV": {"ωB97M-V": 0.41, "PBE0-D3(BJ)": 0.7, "r²SCAN-D4": 1.01, "B2GP-PLYP-D3(BJ)": 0.79}, "agreement": "They agree on its sign, and span 0.60 eV (146% of ωB97M-V's).", "of_which_eV": {"zero-point": -0.09, "spin–orbit": 0.0}, "dissociation_energy_of_Ti(NCO)4⁻_into_these_in_ωB97M-V_eV": 3.56}, {"ion pair": "e⁻ + Ti(NCO)4 → Ti(NCO)3⁺ + NCO⁻ + e⁻", "eV": {"ωB97M-V": 8.85, "PBE0-D3(BJ)": 8.93, "r²SCAN-D4": 8.93, "B2GP-PLYP-D3(BJ)": 8.87}, "agreement": "They agree on its sign, and span 0.08 eV (1% of ωB97M-V's).", "of_which_eV": {"zero-point": -0.06, "spin–orbit": 0.0}}]}], "notes": ["In ωB97M-V the lowest dissociative ionisation here is e⁻ + Ti(NCO)4 → Ti(NCO)3⁺ + NCO + 2 e⁻, at 12.33 eV. It's the lowest in the other methods too.", "In ωB97M-V the lowest dissociative attachment here is e⁻ + Ti(NCO)4 → Ti(NCO)3 + NCO⁻, at 0.41 eV. It's the lowest in the other methods too."]}, "structures": [{"species": "Ti(NCO)4", "spin": "singlet", "in_ωB97X-D3(BJ)": {"parts": [{"part": "Ti", "count": 1, "Hirshfeld_charge_e": 0.75}, {"part": "NCO", "count": 4, "distances_Å": {"Ti–N": 1.865}, "Hirshfeld_charge_e": -0.19}], "angles_degrees": {"N–Ti–N": [109, 110]}, "zero_point_energy_eV": 1.471, "atoms_Å": "Ti 0.000 0.000 0.000; O -4.099 -1.056 0.159; C -2.973 -0.760 0.121; N -1.807 -0.454 0.081; O 2.016 -1.628 3.351; C 1.463 -1.180 2.429; N 0.890 -0.718 1.474; O 1.644 -1.555 -3.580; C 1.199 -1.129 -2.592; N 0.738 -0.688 -1.568; O 0.412 4.216 0.021; C 0.296 3.057 0.014; N 0.176 1.857 0.007"}}, {"species": "Ti(NCO)4⁺", "spin": "doublet", "⟨S²⟩_in_ωB97M-V": 0.77, "starts_relaxed": {"by the learned potential": 34, "by DFT": 3}, "in_ωB97X-D3(BJ)": {"parts": [{"part": "Ti", "count": 1, "Hirshfeld_charge_e": 0.78, "Hirshfeld_spin": -0.03}, {"part": "NCO", "count": 1, "distances_Å": {"Ti–N": 1.83}, "Hirshfeld_charge_e": -0.03, "Hirshfeld_spin": 0.09}, {"part": "NCO", "count": 2, "distances_Å": {"Ti–N": 1.821}, "Hirshfeld_charge_e": -0.05, "Hirshfeld_spin": 0.01}, {"part": "NCO", "count": 1, "distances_Å": {"Ti–N": 2.079}, "Hirshfeld_charge_e": 0.35, "Hirshfeld_spin": 0.91}], "angles_degrees": {"N–Ti–N": [97, 109, 113, 114]}, "zero_point_energy_eV": 1.428, "atoms_Å": "Ti 0.000 0.000 0.000; O -4.128 -0.726 0.159; C -3.007 -0.466 0.122; N -1.819 -0.178 0.083; O 1.934 -1.754 3.267; C 1.417 -1.208 2.395; N 0.871 -0.618 1.475; O 1.640 -1.697 -3.453; C 1.198 -1.167 -2.532; N 0.730 -0.593 -1.559; O -0.070 4.455 0.068; C -0.011 3.299 0.044; N 0.053 2.078 0.018"}}, {"species": "Ti(NCO)4⁻", "spin": "doublet", "⟨S²⟩_in_ωB97M-V": 0.75, "starts_relaxed": {"by the learned potential": 34, "by DFT": 2}, "in_ωB97X-D3(BJ)": {"parts": [{"part": "Ti", "count": 1, "Hirshfeld_charge_e": 0.65, "Hirshfeld_spin": 0.85}, {"part": "NCO", "count": 4, "distances_Å": {"Ti–N": 1.98}, "Hirshfeld_charge_e": -0.41, "Hirshfeld_spin": 0.04}], "angles_degrees": {"N–Ti–N": [104, 112, 113]}, "zero_point_energy_eV": 1.417, "atoms_Å": "Ti 0.000 0.000 0.000; O -4.099 -1.397 0.473; C -2.990 -0.999 0.318; N -1.882 -0.596 0.156; O 1.794 -1.662 3.605; C 1.335 -1.202 2.610; N 0.882 -0.740 1.611; O 1.838 -1.244 -3.749; C 1.336 -0.936 -2.717; N 0.833 -0.635 -1.681; O 0.437 4.324 -0.307; C 0.302 3.148 -0.198; N 0.164 1.972 -0.083"}}], "notes_on_the_results": {"doubts": ["ωB97M-V lies 0.36 eV outside the other functionals' range for e⁻ + Ti(NCO)4 → Ti(NCO)3⁻ + NCO (and over 0.3 eV for the anion's vertical detachment energy), so the main value is unsure. In smaller compounds of transition metals where it did so, CCSD(T) usually lay towards the others.", "In r²SCAN-D4 the adiabatic ionisation energy is above the vertical one, by up to 0.16 eV in electronic energy, which a method's own lowest structures and states couldn't give. These are single points on ωB97X-D3(BJ)'s, so at least one of the two values is poor there."]}, "run_times": ["ωB97X-D3(BJ) relaxations of a neutral species, with its vibrations, and its single points in four functionals and with spin–orbit coupling, and its ions at that structure, its Hartree–Fock orbitals and its dipole in small fields, in PySCF (13 atoms): 925 s on 16 vCPUs (AMD EPYC).", "search over the ions' shapes, conformers and spins, with the learned potential OrbMol-v2, 3 runs (3 to 13 atoms): 12 to 40 s each on 4 vCPUs (AMD EPYC).", "ωB97X-D3(BJ) relaxations of a cation, with its vibrations, and its single points in four functionals and with spin–orbit coupling, in PySCF (13 atoms): 1,172 s on 16 vCPUs (AMD EPYC).", "ωB97X-D3(BJ) relaxations of an anion, with its vibrations, and its single points in four functionals and with spin–orbit coupling, in PySCF (13 atoms): 1,484 s on 16 vCPUs (AMD EPYC).", "ωB97X-D3(BJ) relaxations of a neutral species, with its vibrations, and its single points in four functionals and with spin–orbit coupling, and its ions at that structure, its Hartree–Fock orbitals and its dipole in small fields, in PySCF (10 atoms): 1,729 s on 8 vCPUs (AMD EPYC).", "ωB97X-D3(BJ) relaxations of a cation, with its vibrations, and its single points in four functionals and with spin–orbit coupling, in PySCF (10 atoms): 946 s on 8 vCPUs (AMD EPYC).", "ωB97X-D3(BJ) relaxations of an anion, with its vibrations, and its single points in four functionals and with spin–orbit coupling, in PySCF (10 atoms): 2,111 s on 8 vCPUs (Intel Xeon).", "ωB97X-D3(BJ) relaxations of a neutral species, with its vibrations, and its single points in four functionals and with spin–orbit coupling, and its ions at that structure, its Hartree–Fock orbitals and its dipole in small fields, in PySCF (3 atoms): 92 s on 4 vCPUs (AMD EPYC).", "ωB97X-D3(BJ) relaxations of a cation, with its vibrations, and its single points in four functionals and with spin–orbit coupling, in PySCF (3 atoms): 102 s on 4 vCPUs (AMD EPYC).", "ωB97X-D3(BJ) relaxations of an anion, with its vibrations, and its single points in four functionals and with spin–orbit coupling, in PySCF (3 atoms): 67 s on 4 vCPUs (AMD EPYC)."]}